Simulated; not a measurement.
{"formula": "Ba3Pd7Cu2", "space_group": "R-3m", "property": "electric field gradients and quadrupole couplings", "method": {"name": "r²SCAN", "program": "our DFT code", "known_error": "In our tests on 74 crystals, 83 quadrupole couplings of various elements lay typically 10% from the measured ones, and within 25% four times in five, though small ones can be far off."}, "notes": ["The gradients are for atoms at rest. Vzz is the tensor's principal value of largest size. A coupling is the size of eQVzz/h, for the isotope's tabulated quadrupole moment Q (Stone, IAEA, INDC(NDS)-0833, 2021). A site's number counts its element's sites in the structure's order."], "caution": "Some of these results are doubtful; see the notes after them.", "structure": {"cell": {"a": 5.614, "c": 26.134}, "sites": [["Ba", "3a", 0, 0, 0], ["Ba", "6c", 0, 0, 0.1391], ["Pd", "3b", 0, 0, 0.5], ["Pd", "18h", 0.1664, 0.8336, 0.411], ["Cu", "6c", 0, 0, 0.3329]], "relaxed_in": "r²SCAN", "starting_structure": "a calculated one from the Alexandria database"}, "values": {"sites": {"Ba1": {"Vzz_1e21_V_per_m2": 14.3, "asymmetry": 0.0, "isotope": "137Ba", "quadrupole_coupling_size_MHz": 81.4, "highest_NQR_line_MHz": 40.7}, "Ba2": {"Vzz_1e21_V_per_m2": 1.38, "asymmetry": 0.0, "isotope": "137Ba", "quadrupole_coupling_size_MHz": 7.87, "highest_NQR_line_MHz": 3.94}, "Pd1": {"Vzz_1e21_V_per_m2": -13.8, "asymmetry": 0.0, "isotope": "105Pd", "quadrupole_coupling_size_MHz": 221, "highest_NQR_line_MHz": 66.3}, "Pd2": {"Vzz_1e21_V_per_m2": -12.9, "asymmetry": 0.24, "isotope": "105Pd", "quadrupole_coupling_size_MHz": 205, "highest_NQR_line_MHz": 60.9}, "Cu": {"Vzz_1e21_V_per_m2": -5.27, "asymmetry": 0.0, "Vzz_axis": "along c", "isotope": "63Cu", "quadrupole_coupling_size_MHz": 28.0, "highest_NQR_line_MHz": 14.0}}}, "ground_state": {"method": "r²SCAN", "program": "our DFT code", "energy_above_hull_meV_per_atom": 0, "magnetic_order": "none"}, "notes_on_the_results": {"notes": ["By Löwdin's projections, Cu's d orbitals hold 9.78 electrons, and dxy + dx²−y² − (dxz + dyz)/2 − dz² is +0.04, with z along the axis of Vzz. These counts move charge from anions to cations, so they compare only between sites with like neighbours, and to about 0.03 electron. A positive imbalance makes Vzz more positive, but uneven p orbitals, which aren't counted, often outweigh it.", "The gradient at Pd1 and Pd2 is what is left of large parts that cancel. In our repeats of gradients over 0.3 × 10²¹ V/m² that passed our other checks, our DFT code's and VASP's sizes differed by over a quarter at 3 of 36 sites of Pd and 12 of 55 of Pt.", "At Ba1, Ba2, Pd1 and Pd2, a coarser mesh of k-points may change the gradient by up to a quarter, or by 0.04 × 10²¹ V/m² where it is small."]}, "run_times": {"this_property": ["Our DFT code, r²SCAN single point with electric field gradients (12 atoms, 864 k-points): 18 s on 16 vCPUs (AMD EPYC).", "Our DFT code, r²SCAN single point with electric field gradients (12 atoms, 392 k-points): 21 s on 4 vCPUs (AMD EPYC).", "Our DFT code, r²SCAN single point (12 atoms, 392 k-points): 33 s on 4 vCPUs (AMD EPYC).", "Together these used 8.4 vCPU-minutes."]}}